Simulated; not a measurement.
{"formula": "Mg2PSe", "space_group": "Cm", "property": "effective masses", "method": {"name": "r²SCAN without spin–orbit coupling or phonons, as the bare bands' conductivity masses, averaged over each edge's carriers at 300 K", "program": "The DFT code and BoltzTraP2 26.3.1", "known_error": "In our tests against HSE06 with spin–orbit coupling, r²SCAN's mean masses were 8% off for the electrons of 12 semiconductors and 13% off for the holes of nine, which were mostly too light."}, "notes": ["A carrier's mass is the harmonic mean over directions.", "The distance to the next band is the least at one k-point, among the states within 0.1 eV of the edge.", "Values are capped at 50 mₑ. A heavier mass is only rough, and the interpolation's noise can make it far too light.", "Coordinates of k are in the reciprocal axes of the conventional cell.", "The remaining notes are on the crystal's structure and ground state.", "The gap in r²SCAN is typically 20 to 30% too narrow, by our tests."], "structure": {"cell": {"a": 7.391, "b": 4.33, "c": 12.32, "beta": 101.31}, "sites": [["Mg", "2a", 0, 0, 0], ["Mg", "2a", 0.1681, 0, 0.557], ["Mg", "2a", 0.4213, 0, 0.2778], ["Mg", "2a", 0.6672, 0, 0.7694], ["P", "2a", 0.0212, 0, 0.792], ["P", "2a", 0.8497, 0, 0.6151], ["Se", "2a", 0.107, 0, 0.3409], ["Se", "2a", 0.3554, 0, 0.0629]], "relaxed_in": "r²SCAN", "starting_structure": "a calculated one from the Alexandria database"}, "values": {"electron_mass_mₑ": 0.3, "electron_masses_by_direction_mₑ": {"along [101]": 0.2, "along b": 0.3, "at 22° from a": 0.6}, "electron_density_of_states_mass_mₑ": 0.32, "effective_density_of_conduction_states_at_300_K_per_cm3": 4.6e+18, "conduction_bottom_at": "zone-boundary point k = (0, 0, 0.5)", "distance_to_the_next_conduction_band_eV": 0.93, "hole_mass_mₑ": 1.0, "hole_masses_by_direction_mₑ": {"along b": 0.36, "along a": 8.9, "normal to the ab plane": "over 50"}, "hole_density_of_states_mass_mₑ": 4.1, "effective_density_of_valence_states_at_300_K_per_cm3": 2.1e+20, "valence_top_at": "near k = (0.23, 0, −0.46)", "distance_to_the_next_valence_band_eV": 0.43}, "ground_state": {"method": "r²SCAN", "program": "dft", "energy_above_hull_meV_per_atom": 105, "magnetic_order": "none"}, "notes_on_the_results": {"notes": ["The valence band comes within 0.02 eV of its top at the zone-boundary point k = (0, 0, 0.5) too.", "Holes, whose edge lies at a point near k = (0.23, 0, −0.46): 0.36 mₑ along b, 8.86 along a and 330 normal to the ab plane, with a harmonic mean of 1.05. Their band comes within 0.02 eV of that edge at the zone-boundary point k = (0, 0, 0.5), where the gap counts as direct. Their density-of-states mass, with all bands and valleys, is 4.09 mₑ. At the edge's own wavevector, the next band lies 0.52 eV lower. Among the states within 0.1 eV of the edge, that vertical distance falls to about 0.43 eV.", "The remaining notes are on the crystal's structure and ground state.", "The crystal's relaxation began in space group P1 with 8 atoms in the primitive cell, and ended within 0.03 Å of the higher symmetry of space group Cm."]}, "run_times": {"this_property": ["r²SCAN single point with band energies, 5 runs (8 atoms, 60 k-points): from 8 s (bands at 320 k-points) to 20 s (bands at 285 k-points) on 16 vCPUs (Intel Xeon), summing to 67 s.", "r²SCAN single point with band energies (8 atoms, 60 k-points, bands at 1 k-point): 11 s on 4 vCPUs (Intel Xeon).", "BoltzTraP2, band interpolation and Boltzmann transport (8 atoms, 2 bands, 675 irreducible k-points): 8 s on 4 vCPUs (Intel Xeon).", "Together these used 19 vCPU-minutes."]}}